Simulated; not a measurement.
{"series": "Knocking C, kicked with any ligands of its own, off 4H-SiC, along the normal", "what_changes": "the face and its ending, and with them the slab", "about": "These values are gathered from the members' own records, and the series may have further members that aren't given here. A pair of members is compared in the methods that have both. The methods disagree on it if two put it in opposite orders, each by more than any stated margin, and it's otherwise too close to tell if one is within that margin. Signs are counted likewise. A percentage is null where the mean size is within the margin. Agreement between methods doesn't show that they're right.", "quantities": [{"quantity": "the least kick that takes it off, in eV", "methods_and_checks": ["Molecular dynamics in r²SCAN in VASP, on few k-points, with each threshold found to within 3%. Where surfaces are compared, each has one site, chosen for its few bonds to the host, and beside a foreign atom if any is. It needn't be the easiest site. A group's atoms all get the same velocity, and the threshold for a recoil of just one of them could be quite different. A sample was searched again in other functionals. Three thresholds in r²SCAN were checked against electron-beam damage. A threshold's largest part is the energy to free an atom, which was checked by 24 elements' cohesive energies, without zero-point or spin–orbit terms. In r²SCAN those are a mean of 0.36 eV (6%) off, and the differences between elements 0.51 eV (25%), of which 94% have the right sign. The three thresholds meet the marks that were set beforehand, and those differences miss theirs, of 20%. Neither check has a surface of this sort, so it's unchecked."], "members": [{"member": "4H-SiC(000-1), with one H on each top C atom: CH from atom 84, with 3 bonds to Si", "r²SCAN": 11.8, "PBEsol": 11.8, "RPBE": 10.9}, {"member": "4H-SiC(0001), with one H on each top Si atom: C from atom 72, with 4 bonds to Si", "r²SCAN": 19.3, "PBEsol": 19.0, "RPBE": 18.0}, {"member": "4H-SiC(0001), with one OH on each top Si atom: C from atom 72, with 4 bonds to Si", "r²SCAN": 20.3}, {"member": "bare 4H-SiC(11-20): C from atom 104, with 3 bonds to Si", "r²SCAN": 10.7}], "agreement": {"margin": 0.3, "all methods": {"on_each_member's_sign": {"agree": 2, "disagree": 0}, "on_each_pair's_order": {"agree": 1, "disagree": 0}}, "PBEsol against r²SCAN": {"on_each_member's_sign": {"agree": 2, "disagree": 0}, "on_each_pair's_order": {"agree": 1, "disagree": 0}, "mean_difference": -0.15, "mean_absolute_difference_as_percent_of_the_mean_size": 1.0, "mean_absolute_difference_in_changes_between_members_as_percent_of_their_mean_size": 4.0}, "RPBE against r²SCAN": {"on_each_member's_sign": {"agree": 2, "disagree": 0}, "on_each_pair's_order": {"agree": 1, "disagree": 0}, "mean_difference": -1.1, "mean_absolute_difference_as_percent_of_the_mean_size": 7.1, "mean_absolute_difference_in_changes_between_members_as_percent_of_their_mean_size": 5.3}}}, {"quantity": "the frozen removal energy, in eV", "methods_and_checks": ["In VASP, on few k-points. The energy to take the kicked atoms far away with every atom frozen, theirs and the slab's, as single points on the r²SCAN structure. The slab and the free atoms are each neutral, and each the lowest that a few starting spins led to. The other methods start from r²SCAN's electronic states, and only rVV10 has long-range dispersion. Nothing relaxes, so it's more than a desorption energy. It can't be measured."], "members": [{"member": "4H-SiC(000-1), with one H on each top C atom: CH from atom 84, with 3 bonds to Si", "r²SCAN": 10.53, "r²SCAN+rVV10": 10.64, "PBEsol": 10.6, "RPBE": 9.63, "HSE06": 10.57}, {"member": "4H-SiC(0001), with one H on each top Si atom: C from atom 72, with 4 bonds to Si", "r²SCAN": 13.23, "r²SCAN+rVV10": 13.32, "PBEsol": 13.35, "RPBE": 12.4, "HSE06": 13.4}, {"member": "4H-SiC(0001), with one OH on each top Si atom: C from atom 72, with 4 bonds to Si", "r²SCAN": 13.53, "r²SCAN+rVV10": 13.63, "PBEsol": 13.63, "RPBE": 12.66, "HSE06": 13.72}, {"member": "bare 4H-SiC(11-20): C from atom 104, with 3 bonds to Si", "r²SCAN": 9.2, "r²SCAN+rVV10": 9.29, "PBEsol": 9.59, "RPBE": 8.66, "HSE06": 9.36}], "agreement": {"margin": 0.1, "all methods": {"on_each_member's_sign": {"agree": 4, "disagree": 0}, "on_each_pair's_order": {"agree": 6, "disagree": 0}}, "r²SCAN+rVV10 against r²SCAN": {"on_each_member's_sign": {"agree": 4, "disagree": 0}, "on_each_pair's_order": {"agree": 6, "disagree": 0}, "mean_difference": 0.0975, "mean_absolute_difference_as_percent_of_the_mean_size": 0.8, "mean_absolute_difference_in_changes_between_members_as_percent_of_their_mean_size": 0.4}, "PBEsol against r²SCAN": {"on_each_member's_sign": {"agree": 4, "disagree": 0}, "on_each_pair's_order": {"agree": 6, "disagree": 0}, "mean_difference": 0.17, "mean_absolute_difference_as_percent_of_the_mean_size": 1.5, "mean_absolute_difference_in_changes_between_members_as_percent_of_their_mean_size": 6.2}, "RPBE against r²SCAN": {"on_each_member's_sign": {"agree": 4, "disagree": 0}, "on_each_pair's_order": {"agree": 6, "disagree": 0}, "mean_difference": -0.785, "mean_absolute_difference_as_percent_of_the_mean_size": 6.8, "mean_absolute_difference_in_changes_between_members_as_percent_of_their_mean_size": 7.1}, "HSE06 against r²SCAN": {"on_each_member's_sign": {"agree": 4, "disagree": 0}, "on_each_pair's_order": {"agree": 6, "disagree": 0}, "mean_difference": 0.14, "mean_absolute_difference_as_percent_of_the_mean_size": 1.2, "mean_absolute_difference_in_changes_between_members_as_percent_of_their_mean_size": 2.9}}}]}